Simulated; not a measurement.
{"formula": "BaSrZn2O2Te2", "space_group": "P3m1", "property": "lattice thermal conductivity", "of": {"temperature_K": 300}, "method": {"name": "the phonons' Boltzmann equation with three-phonon, four-phonon and isotope scattering, and wave-like tunnelling between branches, on forces from r²SCAN", "program": "The DFT code, phono3py 4.13 and FourPhonon 1.3, with our own scripts for the force constants", "known_error": "In our test of r²SCAN near 300 K on 44 crystals that are bonded in three dimensions, it lay typically 13% above single crystals' measured values and 50% above polycrystals', and one in ten was off by a factor of 2."}, "notes": ["Ba and Sr are ordered here on sites with like surroundings, over which a real sample may mix them at random. The conductivity is the ordered model's. Scattering by disorder is left out, so the disordered alloy's may be several times lower, above all where it mixes unlike masses.", "The conductivity is a mean over directions, for the perfect lattice as it is at 0 K, whether or not that survives to this temperature.", "The force constants were fitted to the forces in 170 randomly displaced supercells, with Born charges found by perturbation theory with r²SCAN.", "The strongest bonds set the cubic forces' share, which says little of a loosely held atom.", "The carriers' medians are weighted by the heat that each mode carries, and that of the free path needn't be the product of the other two. These medians follow whichever modes still carry the heat, so more scattering can raise them.", "The carriers' speed along a direction is only its part that way, and the figures that name no direction are of the mean.", "Branches are counted from the lowest at each wavevector.", "The phonons' mesh has 1,445 wavevectors, and a listed mode's share of the heat is that of all its equivalent wavevectors together. The modes nearest Γ also stand for the longer waves that the mesh misses, so their shares, and those of the lowest frequencies, depend on the mesh.", "Tunnelling between branches is in the conductivity, and is left out of the shares of the heat and of the medians.", "The grains' walls are taken to scatter every phonon. The values by axis within one grain include tunnelling.", "An element's sites are numbered in the order in which the structure lists them.", "Wavevectors q are in the reciprocal axes of the conventional cell.", "The values leave out spin–orbit coupling.", "The remaining notes are on the crystal's structure and ground state.", "The gap in r²SCAN is typically 20 to 30% too narrow, by our tests.", "With spin–orbit coupling a gap in r²SCAN is usually too narrow, so it needn't be nearer the real one than the gap without."], "values": {"conductivity_W_per_m_K": 4.0, "conductivity_by_axis_W_per_m_K": {"a": 5.1, "b": 5.1, "c": 1.6}, "isotopically_pure_conductivity_W_per_m_K": 4.0, "conductivity_in_100_nm_grains_W_per_m_K": 2.7, "conductivity_by_axis_within_one_100_nm_grain_W_per_m_K": {"a": 3.5, "b": 3.5, "c": 1.1}, "frequency_below_which_heat_is_carried_in_100_nm_grains_cm-1": {"50%": 57, "90%": 114}, "percent_of_heat_by_the_lowest_three_branches_in_100_nm_grains": 51, "lattice_thermal_diffusivity_mm2_per_s": 2.6, "isochoric_heat_capacity_MJ_per_m3_K": 1.55, "heat_carriers": {"median_free_path_nm": 23, "median_speed_km_per_s": 1.7, "median_lifetime_ps": 13, "percent_of_heat_capacity_that_carries_half_the_heat": 2.9}, "heat_carriers_along_the_best_direction": {"median_speed_km_per_s": 1.3, "median_lifetime_ps": 12, "percent_of_heat_capacity_that_carries_half_the_heat": 2.3}, "heat_carriers_along_the_worst_direction": {"median_speed_km_per_s": 1.5, "median_lifetime_ps": 18, "percent_of_heat_capacity_that_carries_half_the_heat": 0.4}, "frequency_below_which_heat_is_carried_cm-1": {"50%": 48, "90%": 103}, "percent_of_heat_by_frequency_cm-1": {"0 to 20": 13, "20 to 40": 27, "40 to 60": 25, "60 to 80": 17, "80 to 100": 7, "100 to 120": 5, "120 to 140": 2, "over 140": 3}, "percent_of_heat_by_branch": {"1": 18, "2": 23, "3": 21, "4": 8, "5": 8, "6": 4, "7 to 24": 18}, "modes_that_carry_the_most_heat": [{"branch": 3, "at": "q = (1/17, 0, 0)", "equivalent_wavevectors": 6, "frequency_cm-1": 22, "speed_km_per_s": 4.1, "lifetime_ps": 120, "percent_of_heat": 7.8}, {"branch": 2, "at": "q = (1/17, 0, 0)", "equivalent_wavevectors": 6, "frequency_cm-1": 11, "speed_km_per_s": 2.0, "lifetime_ps": 380, "percent_of_heat": 6.3}, {"branch": 3, "at": "q = (1/17, 1/17, 0)", "equivalent_wavevectors": 6, "frequency_cm-1": 37, "speed_km_per_s": 3.4, "lifetime_ps": 45, "percent_of_heat": 1.6}, {"branch": 1, "at": "q = (1/17, 0, 0)", "equivalent_wavevectors": 6, "frequency_cm-1": 11, "speed_km_per_s": 2.1, "lifetime_ps": 77, "percent_of_heat": 1.4}, {"branch": 3, "at": "q = (0, 1/17, 1/5)", "equivalent_wavevectors": 6, "frequency_cm-1": 29, "speed_km_per_s": 3.8, "lifetime_ps": 24, "percent_of_heat": 1.2}, {"branch": 3, "at": "q = (2/17, 0, 0)", "equivalent_wavevectors": 6, "frequency_cm-1": 43, "speed_km_per_s": 3.7, "lifetime_ps": 31, "percent_of_heat": 1.2}, {"branch": 3, "at": "q = (1/17, 0, 1/5)", "equivalent_wavevectors": 6, "frequency_cm-1": 28, "speed_km_per_s": 3.6, "lifetime_ps": 24, "percent_of_heat": 1.1}, {"branch": 2, "at": "q = (1/17, 1/17, 1/5)", "equivalent_wavevectors": 12, "frequency_cm-1": 22, "speed_km_per_s": 2.0, "lifetime_ps": 36, "percent_of_heat": 0.9}], "heat_capacity_weighted_anharmonic_linewidth_percent_of_frequency": 1.9, "cubic_forces_at_classical_thermal_displacements_percent_of_harmonic": 23, "four_phonon_percent_of_heat_carrying_phonons_scattering": 9, "tunnelling_percent_of_conductivity": 2}, "structure": {"cell": {"a": 4.253, "c": 12.599}, "sites": [["Ba", "1a", 0, 0, 0], ["Sr", "1b", "1/3", "2/3", 0.5003], ["Zn", "1c", "2/3", "1/3", 0.3066], ["Zn", "1c", "2/3", "1/3", 0.7916], ["O", "1c", "2/3", "1/3", 0.4566], ["O", "1c", "2/3", "1/3", 0.942], ["Te", "1a", 0, 0, 0.7074], ["Te", "1b", "1/3", "2/3", 0.222]], "relaxed_in": "r²SCAN", "starting_structure": "a calculated one from the Open Quantum Materials Database"}, "ground_state": {"method": "r²SCAN", "program": "dft", "energy_above_hull_meV_per_atom": 29, "magnetic_order": "none"}, "notes_on_the_results": {"notes": ["The conductivity would be 11% higher without four-phonon scattering, and 6% lower in the relaxation-time approximation.", "Our own correction for the longest sound waves, which phono3py's mesh samples poorly, gives 9% of the conductivity.", "By the fitted force constants, the lowest optical mode at Γ is 40 cm⁻¹, moving the atoms mostly perpendicular to c, with 43% of its kinetic energy on Te (25% on Te2 and 18% on Te1), 24% on Zn (15% on Zn1), 17% on Ba and 12% on Sr; and the lowest mode of the waves that double the cell, at A, is 25 cm⁻¹, moving the atoms mostly perpendicular to c, with 40% of its kinetic energy on Ba, 37% on Te (31% on Te1) and 19% on Zn (17% on Zn2). Under 40 cm⁻¹ the fit can be off by tens of cm⁻¹, and can hide a weak instability. A mode can be low because its atoms are heavy, so these shares needn't show which atom is held most loosely.", "A separate calculation of its harmonic spectrum, by frozen waves, found no imaginary mode at its own wavevectors."]}, "run_times": {"this_property": ["Drawing of randomly displaced supercells: 1 s on 4 vCPUs (AMD EPYC).", "r²SCAN single point, 172 runs: from 9 s (24 atoms, 4 k-points) to 24 s (40 atoms, 4 k-points) on 4 vCPUs (AMD EPYC), summing to 43 min.", "r²SCAN single point, 2 runs (40 atoms, 8 k-points): 11 to 14 s each on 16 vCPUs (AMD EPYC).", "r²SCAN DFPT permittivity and Born charges with their ground state (8 atoms, 144 k-points, further k-points of its own for the field's response): 27 s on 16 vCPUs (AMD EPYC).", "phono3py and FourPhonon, phonon Boltzmann transport with three-phonon scattering and randomly sampled four-phonon processes, after a fit of force constants to given forces (8 atoms, 1,445 three-phonon q-points): 5.7 min on 16 vCPUs (AMD EPYC).", "Together these used 4.6 vCPU-hours."]}}